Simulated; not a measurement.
{"formula": "CaAu4Si2", "space_group": "Cmmm", "property": "Bader charges", "method": {"name": "r²SCAN, with Bader's analysis of the density", "program": "our DFT code", "known_error": "In our tests on over 100 crystals, our DFT code's and VASP's mean charges of an element differed by 0.01 e in the median, and by about 0.3 e at most, in perchlorates, where our DFT code's match a calculation with all the electrons."}, "notes": ["A Bader charge is not an oxidation state: in a salt it's usually smaller, and in an alloy it also counts how the atoms share the space.", "Our own script averages the atoms' charges, and gives any maximum of the density on a bond between two like atoms of a non-metal or metalloid to those atoms.", "Electrons between the atoms, as in an electride, count as an atom's unless the density has a maximum there.", "The values leave out spin–orbit coupling."], "values": {"mean_charges_e": {"Ca": 1.46, "Au": -0.64, "Si": 0.54}, "mean_basin_volumes_Å3": {"Ca": 13.3, "Au": 21.9, "Si": 14.5}}, "structure": {"cell": {"a": 4.378, "b": 13.425, "c": 4.427}, "sites": [["Ca", "2a", 0, 0, 0], ["Au", "4i", 0, 0.3294, 0], ["Au", "4j", 0, 0.174, 0.5], ["Si", "4j", 0, 0.4118, 0.5]], "relaxed_in": "r²SCAN", "starting_structure": "a calculated one, made by putting other elements into a structure from the Materials Project or the Crystallography Open Database and relaxing it with the learned potential PET-OMat"}, "ground_state": {"method": "r²SCAN", "program": "our DFT code", "energy_above_hull_meV_per_atom": 0, "magnetic_order": "none"}, "run_times": {"this_property": ["Our DFT code, r²SCAN single point with Bader charges (7 atoms, 672 k-points): 25 s on 4 vCPUs (AMD EPYC)."]}}